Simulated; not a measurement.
{"formula": "GdCuSnSe3", "space_group": "Cmcm", "property": "Mössbauer parameters", "of": {"nucleus": "155Gd"}, "method": {"name": "r²SCAN", "program": "dft", "known_error": "In our tests its isomer shifts missed 17 measured ones by 0.02 mm/s on average, of a range of 0.7."}, "notes": ["The parameters are for atoms at rest. Velocities are for the γ ray of 86.5 keV. The coupling is eQVzz, for the ground level's tabulated quadrupole moment Q of +1270 mb (Stone, IAEA, INDC(NDS)-0833, 2021).", "The isomer shift is against a source in SmPd₃, from the density at the nucleus by a straight line that is fitted to the measured shifts of 17 sites. Thirteen of those sites are in closely related silicides, and none is in an oxide. In our tests on three metals, Vzz was 0.4 to 1.6 times the measured one.", "Spin–orbit coupling is left out, which can move the gradients at and beside Gd and Sn. In our tests it moved some heavy elements' by next to nothing, and Bi's in Bi₂Se₃ by over half.", "The gradients are those of the magnetic state, whose order, uneven filling of the orbitals or slight distortion can give a site a gradient or an asymmetry that the structure's symmetry forbids.", "The remaining notes are on the crystal's structure and ground state.", "The gap in r²SCAN is typically 20 to 30% too narrow, by our tests.", "r²SCAN can choose the wrong magnetic order, or give one to a crystal that really has none."], "structure": {"cell": {"a": 4.034, "b": 13.444, "c": 10.69}, "sites": [["Gd", "4a", 0, 0, 0], ["Cu", "4c", 0, 0.472, 0.25], ["Sn", "4c", 0, 0.763, 0.25], ["Se", "4c", 0, 0.0821, 0.25], ["Se", "8f", 0, 0.3576, 0.0725]], "relaxed_in": "r²SCAN", "starting_structure": "a calculated one from the Open Quantum Materials Database"}, "values": {"sites": {"Gd": {"isomer_shift_mm_per_s": 0.56, "quadrupole_coupling_mm_per_s": -1.07, "Vzz_1e21_V_per_m2": -2.44, "asymmetry": 0.75, "Vzz_axis": "towards a neighbouring Se"}}}, "ground_state": {"method": "r²SCAN", "program": "dft", "energy_above_hull_meV_per_atom": 43, "magnetic_order": "antiferromagnetic"}, "notes_on_the_results": {"notes": ["No hyperfine field is given, since in our tests at Eu and Gd its contact part was 3 to 8 times the whole measured field."]}, "run_times": {"this_property": ["r²SCAN single point with electric field gradients (12 atoms, 144 k-points, spin-polarised): 68 s on 16 vCPUs (Intel Xeon)."]}}